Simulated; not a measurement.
{"formula": "Zn3(PO4)2", "space_group": "P2_1/c", "property": "spin–orbit splittings at the band edges", "method": {"name": "r²SCAN with spin–orbit coupling", "program": "dft", "known_error": "In our tests on 11 semiconductors with no atom heavier than tellurium, r²SCAN's split-off energies were typically 5% under the measured ones (in Carrier and Wei, arXiv:cond-mat/0403409), while its gaps are usually too narrow, and its spin splittings have had only one test against measurement (Sakano et al., arXiv:1205.3005)."}, "notes": ["The bands, and so the gap, were made self-consistent with spin–orbit coupling, with no atom moved.", "The crystal has an inversion, which with time reversal keeps every level twofold, so no band's spins are split.", "Coordinates of k are in the reciprocal axes of the conventional cell.", "The remaining notes are on the crystal's structure and ground state.", "The gap in r²SCAN is typically 20 to 30% too narrow, by our tests."], "values": {"r²SCAN_gap_without_the_coupling_eV": 4.3, "r²SCAN_gap_with_the_coupling_eV": 4.3, "valence_top_at": "zone-boundary point k = (0.5, 0, 0)", "conduction_bottom_at": "Γ", "valence_spin_splitting_meV": 0, "valence_spin_splitting_coefficient_α_eV_Å": 0, "conduction_spin_splitting_meV": 0, "conduction_spin_splitting_coefficient_α_eV_Å": 0}, "structure": {"cell": {"a": 5.042, "b": 8.426, "c": 8.656, "beta": 119.97}, "sites": [["Zn", "2a", 0, 0, 0], ["Zn", "4e", 0.0419, 0.1386, 0.6187], ["P", "4e", 0.3367, 0.6912, 0.3046], ["O", "4e", 0.184, 0.6425, 0.7487], ["O", "4e", 0.1923, 0.5794, 0.1411], ["O", "4e", 0.2753, 0.6315, 0.4503], ["O", "4e", 0.3167, 0.1976, 0.1261]], "relaxed_in": "r²SCAN", "starting_structure": "a calculated one from the Materials Project"}, "ground_state": {"method": "r²SCAN", "program": "dft", "energy_above_hull_meV_per_atom": 0, "magnetic_order": "none"}, "notes_on_the_results": {"notes": ["Without the coupling, neither edge is a threefold level that lies clear of the other bands, so no split-off energy is given."]}, "run_times": {"this_property": ["r²SCAN+SOC single point with band energies (26 atoms, 36 k-points, with a search for the band edges over many further k-points): 18 s on 16 vCPUs (AMD EPYC)."]}}